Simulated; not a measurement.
{"formula": "CuMnSeS", "space_group": "R3m", "property": "altermagnetism and spin splitting", "method": {"name": "r²SCAN", "program": "dft", "known_error": "Its classing of a given order agreed with a second analysis for all 137 antiferromagnets in our tests, so it is as sure as the calculated order and structure."}, "notes": ["The remaining notes are on the crystal's structure and ground state.", "Without a U, r²SCAN can turn an insulating sulfide or selenide with moments into a metal, as r²SCAN did GaV₄S₈ in our tests, though most such metals had no gap in HSE06 either.", "r²SCAN can give a metal moments that are too large, or that the real one lacks, and can choose the wrong order."], "caution": "The crystal's structure or ground state is in some doubt; see the notes after the results.", "values": {"is_altermagnet": false, "largest_spin_moment_within_a_sphere_μB": 4.0}, "structure": {"cell": {"a": 3.87, "c": 19.059}, "sites": [["Cu", "3a", 0, 0, 0], ["Mn", "3a", 0, 0, 0.4944], ["Se", "3a", 0, 0, 0.6248], ["S", "3a", 0, 0, 0.1199]], "relaxed_in": "r²SCAN", "starting_structure": "a calculated one from the Alexandria database"}, "ground_state": {"method": "r²SCAN", "program": "dft", "energy_above_hull_meV_per_atom": 38, "magnetic_order": "antiferromagnetic"}, "notes_on_the_results": {"notes": ["In the calculated order, spins are opposed in 2/3 of the Mn–Mn pairs at 3.87 Å. The real crystal's pattern can be another.", "It isn't an altermagnet, since a translation takes one spin's atoms to the other's, which makes the two spins' bands the same at every k-point. None of the orders that were searched is one.", "The remaining notes are on the crystal's structure and ground state.", "In its magnetic order, a distortion strains the crystal by up to 0.6% and shifts atoms by up to 0.01 Å, which is averaged out in the structure that is given."]}}